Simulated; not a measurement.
{"formula": "VCoRhZn", "space_group": "P4mm", "property": "optical response and colour of a metal", "method": {"name": "r²SCAN", "program": "dft", "known_error": "In our tests on 21 metals, its reflectance near 633 nm missed the measured one by 4 percentage points in the median, but by 19 to 28 in copper, TiN and AuAl₂, and in an earlier test by 38 in VN."}, "notes": ["The spectrum is that of independent particles, without local fields or spin–orbit coupling. The free electrons' damping isn't calculated, but taken as 0.1 eV. The transitions between bands are smeared by 0.1 eV, and their lifetimes, which would smooth peaks and dips, are left out.", "A reflectance is a flat surface's at normal incidence, and the colour is that of its mirror reflection in daylight. They and ε are means over polarisations. The film is free-standing and has that mean ε, and the sunlight is AM1.5G. The sphere is far smaller than the wavelength, and a value for a range is a mean over photon energy.", "These are the figures of the magnetic order that is given, and can change much with that order. The plasma energy and colour can be far off if the moments are false. Its magnetic order, with its orbitals, has less symmetry than the structure, and so adds to any difference between polarisations. Domains, or warmth, would average that part out.", "The lowest plasmon is taken as the first energy at which ε₁ rises through zero with an ε₂ under 2, or under 5 if that zero is sharp. The strongest peak of energy loss can lie far higher. Over 8 eV ε₁ often grazes zero, so the plasmon can be many eV wide, and another zero could have counted. Its energy hasn't been tested against measurement.", "The remaining notes are on the crystal's structure and ground state.", "r²SCAN puts the magnetic metals Cr, Fe and Co too low in energy beside many of their compounds, so one that has been made can seem unstable, most of all where that element is among its competing phases.", "r²SCAN can give a metal moments that are too large, or that the real one lacks, and can choose the wrong order."], "caution": "The crystal's structure or ground state is in some doubt; see the notes after the results.", "values": {"unscreened_plasma_energy_of_free_electrons_eV": 2.67, "polarisation_of_plasmon_and_onset": "along c", "lowest_plasmon_eV": 13.57, "interband_onset_eV": null, "reflectance_percent": {"450 nm": 59, "550 nm": 56, "633 nm": 57, "650 nm": 57}, "permittivity_at_633_nm": {"ε1": 9.9, "ε2": 31}, "interband_ε2": {"0.5 eV": 45, "0.75 eV": 34, "1 eV": 35, "1.25 eV": 36, "1.5 eV": 29, "2 eV": 31, "3 eV": 25, "5 eV": 9.3}, "colour_CIELAB": {"L*": 80, "a*": 2, "b*": -2, "C*": 3}, "sunlight_absorbed_by_an_opaque_piece_percent": 42, "daylight_through_a_10_nm_film_percent": 15, "width_of_hyperbolic_range_eV": null, "absorption_of_a_small_sphere_in_water_um2_per_um3": {"400 to 700 nm": 8.5, "700 to 1350 nm": 3.5}, "mean_interband_ε2_from_800_to_2500_nm": 35}, "structure": {"cell": {"a": 2.935, "c": 5.902}, "sites": [["V", "1a", 0, 0, 0], ["Co", "1b", 0.5, 0.5, 0.2307], ["Rh", "1b", 0.5, 0.5, 0.7516], ["Zn", "1a", 0, 0, 0.4745]], "relaxed_in": "r²SCAN", "starting_structure": "a calculated one from the Alexandria database"}, "ground_state": {"method": "r²SCAN", "program": "dft", "energy_above_hull_meV_per_atom": 37, "magnetic_order": "antiferromagnetic"}, "notes_on_the_results": {"notes": ["The free electrons' plasma energy is 2.67 eV (2.6 across c and 2.9 along c). The plasmon is given for light polarised along c, where the crystal conducts best. That polarisation's ε₁ first rises through zero at 0.61 eV, but with an ε₂ of 31 that is too damped to count as a plasmon. The lowest zero that is sharp, or has little loss, is the plasmon at 13.57 eV.", "For light polarised along c, the ε₂ of the transitions between bands is already over 1 at 0.3 eV, the lowest energy that is looked at, so no onset is given. A clear window, in which it stays under 1 just above the plasmon, is looked for only where the plasmon lies under 5 eV.", "At 633 nm, depending on the polarisation, it reflects 56% across c and 58% along c, a contrast of 3 points by the unrounded values.", "The absorption of a small sphere of it in water has no strong, clear peak between 0.5 and 5 eV, but rises to 55 μm² per μm³ by 5 eV. The sphere's plasmon needs ε₁ near −3.5 and a small ε₂.", "From 0.38 eV to 0.60 eV, ε₁ is negative for one polarisation and positive for another, and that is the widest of several such stretches. But to count as hyperbolic it has to be larger in size than ε₂ in both, and no such range is 0.05 eV wide. Within that stretch it comes nearest at 0.53 eV, where ε is 8.9 + 52i across c and −13 + 38i along c.", "The order of its spins splits polarisations that the structure makes alike, so its contrast between polarisations and any hyperbolic range may owe something to that order, and aren't given as values.", "The remaining notes are on the crystal's structure and ground state.", "In its magnetic order, a distortion strains the crystal by up to 0.3%, which is averaged out in the structure that is given."]}, "run_times": {"this_property": ["r²SCAN single point with independent-particle optics (8 atoms, 882 k-points, 441-point k-mesh for the optics, 123 bands, k·p interpolation between the k-points, spin-polarised): 80 s on 16 vCPUs (AMD EPYC)."]}}